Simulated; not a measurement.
{"formula": "GeAsP", "space_group": "P1", "property": "electric field gradients and quadrupole couplings", "method": {"name": "r²SCAN+rVV10", "program": "dft", "known_error": "In our tests on 74 crystals, 83 quadrupole couplings of various elements lay typically 10% from the measured ones, and within 25% four times in five, though small ones can be far off."}, "notes": ["The gradients are for atoms at rest. Vzz is the tensor's principal value of largest size. A coupling is the size of eQVzz/h, for the isotope's tabulated quadrupole moment Q (Stone, IAEA, INDC(NDS)-0833, 2021). A site's number counts its element's sites in the structure's order."], "caution": "Some of these results are doubtful; see the notes after them.", "values": {"sites": {"Ge1": {"Vzz_1e21_V_per_m2": -7.08, "asymmetry": 0.18, "isotope": "73Ge", "quadrupole_coupling_size_MHz": 33.5, "highest_NQR_line_MHz": 5.58}, "Ge2": {"Vzz_1e21_V_per_m2": -10.3, "asymmetry": 0.95, "isotope": "73Ge", "quadrupole_coupling_size_MHz": 49.0, "highest_NQR_line_MHz": 7.53}, "As1": {"Vzz_1e21_V_per_m2": -16.4, "asymmetry": 0.9, "Vzz_axis": "at 77° to its shortest bond (to P)", "isotope": "75As", "quadrupole_coupling_size_MHz": 124, "highest_NQR_line_MHz": 69.7}, "As2": {"Vzz_1e21_V_per_m2": -16.8, "asymmetry": 0.7, "Vzz_axis": "at 77° to its shortest bond (to P)", "isotope": "75As", "quadrupole_coupling_size_MHz": 126, "highest_NQR_line_MHz": 67.9}, "P1": {"Vzz_1e21_V_per_m2": -4.23, "asymmetry": 0.43}, "P2": {"Vzz_1e21_V_per_m2": -8.18, "asymmetry": 0.93}}}, "structure": {"cell": {"a": 5.039, "b": 5.047, "c": 5.264, "alpha": 89.6, "beta": 89.55, "gamma": 89.56}, "sites": [["Ge", "1a", 0, 0, 0], ["Ge", "1a", 0.1614, 0.3398, 0.3006], ["As", "1a", 0.3354, 0.8219, 0.7036], ["As", "1a", 0.6682, 0.1746, 0.7043], ["P", "1a", 0.4981, 0.4974, 0.9907], ["P", "1a", 0.8096, 0.6591, 0.2355]], "relaxed_in": "r²SCAN+rVV10", "starting_structure": "a calculated one from the Alexandria database"}, "ground_state": {"method": "r²SCAN+rVV10", "program": "dft", "energy_above_hull_meV_per_atom": 97, "magnetic_order": "none"}, "notes_on_the_results": {"notes": ["By Löwdin's projections, As1's p orbital along the axis of Vzz holds 1.27 electrons, and the two across it 0.97 each on average; As2's p orbital along the axis of Vzz holds 1.28 electrons, and the two across it 0.97 each on average. These counts move charge from anions to cations, so they compare only between sites with like neighbours, and to about 0.03 electron. In our tests such counts followed large changes of a gradient, but not always those of about 10%.", "Where the asymmetry is near 1, Vzz's sign and axis say little.", "The remaining notes are on the crystal's structure and ground state.", "In r²SCAN+rVV10, a gap as narrow as this crystal's is often half the real one, or less."]}, "run_times": {"this_property": ["r²SCAN+rVV10 single point with electric field gradients (6 atoms, 288 k-points): 15 s on 16 vCPUs (Intel Xeon).", "r²SCAN+rVV10 single point (6 atoms, 288 k-points): 16 s on 16 vCPUs (Intel Xeon).", "Together these used 8.3 vCPU-minutes."]}}